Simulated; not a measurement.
{"formula": "Ca4MgIn3", "space_group": "R-3m", "property": "Bader charges", "method": {"name": "r²SCAN, with Bader's analysis of the density", "program": "our DFT code", "known_error": "In our tests on over 100 crystals, our DFT code's and VASP's mean charges of an element differed by 0.01 e in the median, and by about 0.3 e at most, in perchlorates, where our DFT code's match a calculation with all the electrons."}, "notes": ["Sites are numbered by element in the order of the structure's list, and are given only where an element's atoms differ by 0.05 e or more.", "A Bader charge is not an oxidation state: in a salt it's usually smaller, and in an alloy it also counts how the atoms share the space.", "Our own script averages the atoms' charges, and gives any maximum of the density on a bond between two like atoms of a non-metal or metalloid to those atoms.", "Electrons between the atoms, as in an electride, count as an atom's unless the density has a maximum there."], "values": {"mean_charges_e": {"Ca": 1.29, "Mg": -0.16, "In": -1.66}, "charges_of_unlike_sites_e": {"In1": -1.32, "In2": -1.83}, "mean_basin_volumes_Å3": {"Ca": 16.1, "Mg": 28.4, "In": 45.6}}, "structure": {"cell": {"a": 5.454, "c": 26.734}, "sites": [["Ca", "6c", 0, 0, 0.1273], ["Ca", "6c", 0, 0, 0.3776], ["Mg", "3a", 0, 0, 0], ["In", "3b", 0, 0, 0.5], ["In", "6c", 0, 0, 0.2544]], "relaxed_in": "r²SCAN", "starting_structure": "a calculated one from the Alexandria database"}, "ground_state": {"method": "r²SCAN", "program": "our DFT code", "energy_above_hull_meV_per_atom": 3, "magnetic_order": "none"}, "run_times": {"this_property": ["Our DFT code, r²SCAN single point with Bader charges (8 atoms, 500 k-points): 15 s on 4 vCPUs (AMD EPYC)."]}}